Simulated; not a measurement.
{"series": "the reactions of one O vacancy (at O238, a vacancy of O) in a stack of SiO₂ on Si(001), by the reagent", "what_changes": "the reagent", "about": "These values are gathered from the members' own records, and the series may have further members that aren't given here. A pair of members is compared in the methods that have both. The methods disagree on it if two put it in opposite orders, each by more than any stated margin, and it's otherwise too close to tell if one is within that margin. Signs are counted likewise. A percentage is null where the mean size is within the margin. Agreement between methods doesn't show that they're right.", "quantities": [{"quantity": "the barrier from the start, in eV", "methods_and_checks": [{"for": ["H that leaves"], "about": "Plane-wave PAW DFT, with waves that fade out about a cutoff of 510 eV and end at 561, the one k-point (¼, ¼, ¼) and 0.01 eV of Gaussian smearing. A learned potential proposed each route, and r²SCAN and HSE06 each relaxed its ends and its elastic band, unless a member's note says otherwise. The other hybrids are single points on HSE06's path, and the other functionals on r²SCAN's. Each member has its own lowest route, so the partner atoms can differ, as well as what the series changes. A route has a start and an end. Each is this route's own local minimum, with the reactants or the products side by side, and their lowest form can lie well under it. Against 10 measured activation energies of H₂'s reaction with dangling bonds and of the H's loss, with zero-point terms, HSE06 was 0.35 eV off on average (16% of their size). That missed our marks, but beat predicting no change between like cases. The others' mean misses were: HISS 0.36 eV (17%), r²SCAN 0.39 eV (18%). At the Si and Ge of a channel, its barriers counted from H₂ in the gas were on average 0.33 eV too low (21%), and its energies to free an H atom 0.48 eV too high (18%). Some of the measured barriers count from H₂ dissolved in the oxide, which could move that first error by 0.1 eV (6%) either way. Those are all in Si, SiGe, SiC or SiO₂, and no other material's, passivant's or step's energy was checked."}, {"for": ["HF"], "about": "Plane-wave PAW DFT, with waves that fade out about a cutoff of 510 eV and end at 561, the one k-point (¼, ¼, ¼) and 0.01 eV of Gaussian smearing. A learned potential proposed each route, and r²SCAN and HSE06 each relaxed its ends and its elastic band, unless a member's note says otherwise. The other hybrids are single points on HSE06's path, and the other functionals on r²SCAN's. Each member has its own lowest route, so the partner atoms can differ, as well as what the series changes. A route has a start and an end. Each is this route's own local minimum, with the reactants or the products side by side, and their lowest form can lie well under it. A site alone was relaxed once from the clean stack's structure, with no search for lower forms. Against 10 measured activation energies of H₂'s reaction with dangling bonds and of the H's loss, with zero-point terms, HSE06 was 0.35 eV off on average (16% of their size). That missed our marks, but beat predicting no change between like cases. The others' mean misses were: HISS 0.36 eV (17%), r²SCAN 0.39 eV (18%). At the Si and Ge of a channel, its barriers counted from H₂ in the gas were on average 0.33 eV too low (21%), and its energies to free an H atom 0.48 eV too high (18%). Some of the measured barriers count from H₂ dissolved in the oxide, which could move that first error by 0.1 eV (6%) either way. Those are all in Si, SiGe, SiC or SiO₂, and no other material's, passivant's or step's energy was checked."}], "members": [{"member": "H that leaves", "note": "The step is Si–H–Si → Si–Si + H on a nearby anion, in a cell of charge +1. In r²SCAN another route's end, with the products placed otherwise, lies 0.22 eV under this one's, so the barrier from there is that much higher.", "HSE06": 2.27, "HISS": 2.51, "r²SCAN": 2.28}, {"member": "HF", "note": "The step is Si–Si + HF → Si–F + H–Si.", "HSE06": 1.53, "HISS": 1.63, "r²SCAN": 1.45, "r²SCAN+rVV10": 1.47, "RPBE": 1.42}], "agreement": {"margin": 0.05, "all methods": {"on_each_member's_sign": {"agree": 2, "disagree": 0}, "on_each_pair's_order": {"agree": 1, "disagree": 0}}, "HISS against HSE06": {"on_each_member's_sign": {"agree": 2, "disagree": 0}, "on_each_pair's_order": {"agree": 1, "disagree": 0}, "mean_difference": 0.17, "mean_absolute_difference_as_percent_of_the_mean_size": 8.9, "mean_absolute_difference_in_changes_between_members_as_percent_of_their_mean_size": 18.9}, "r²SCAN against HSE06": {"on_each_member's_sign": {"agree": 2, "disagree": 0}, "on_each_pair's_order": {"agree": 1, "disagree": 0}, "mean_difference": -0.035, "mean_absolute_difference_as_percent_of_the_mean_size": 2.4, "mean_absolute_difference_in_changes_between_members_as_percent_of_their_mean_size": 12.2}}}, {"quantity": "the reverse barrier, in eV", "methods_and_checks": [{"for": ["H that leaves"], "about": "Plane-wave PAW DFT, with waves that fade out about a cutoff of 510 eV and end at 561, the one k-point (¼, ¼, ¼) and 0.01 eV of Gaussian smearing. A learned potential proposed each route, and r²SCAN and HSE06 each relaxed its ends and its elastic band, unless a member's note says otherwise. The other hybrids are single points on HSE06's path, and the other functionals on r²SCAN's. Each member has its own lowest route, so the partner atoms can differ, as well as what the series changes. A route has a start and an end. Each is this route's own local minimum, with the reactants or the products side by side, and their lowest form can lie well under it. Against 10 measured activation energies of H₂'s reaction with dangling bonds and of the H's loss, with zero-point terms, HSE06 was 0.35 eV off on average (16% of their size). That missed our marks, but beat predicting no change between like cases. The others' mean misses were: HISS 0.36 eV (17%), r²SCAN 0.39 eV (18%). At the Si and Ge of a channel, its barriers counted from H₂ in the gas were on average 0.33 eV too low (21%), and its energies to free an H atom 0.48 eV too high (18%). Some of the measured barriers count from H₂ dissolved in the oxide, which could move that first error by 0.1 eV (6%) either way. Those are all in Si, SiGe, SiC or SiO₂, and no other material's, passivant's or step's energy was checked."}, {"for": ["HF"], "about": "Plane-wave PAW DFT, with waves that fade out about a cutoff of 510 eV and end at 561, the one k-point (¼, ¼, ¼) and 0.01 eV of Gaussian smearing. A learned potential proposed each route, and r²SCAN and HSE06 each relaxed its ends and its elastic band, unless a member's note says otherwise. The other hybrids are single points on HSE06's path, and the other functionals on r²SCAN's. Each member has its own lowest route, so the partner atoms can differ, as well as what the series changes. A route has a start and an end. Each is this route's own local minimum, with the reactants or the products side by side, and their lowest form can lie well under it. A site alone was relaxed once from the clean stack's structure, with no search for lower forms. Against 10 measured activation energies of H₂'s reaction with dangling bonds and of the H's loss, with zero-point terms, HSE06 was 0.35 eV off on average (16% of their size). That missed our marks, but beat predicting no change between like cases. The others' mean misses were: HISS 0.36 eV (17%), r²SCAN 0.39 eV (18%). At the Si and Ge of a channel, its barriers counted from H₂ in the gas were on average 0.33 eV too low (21%), and its energies to free an H atom 0.48 eV too high (18%). Some of the measured barriers count from H₂ dissolved in the oxide, which could move that first error by 0.1 eV (6%) either way. Those are all in Si, SiGe, SiC or SiO₂, and no other material's, passivant's or step's energy was checked."}], "members": [{"member": "H that leaves", "note": "The step is Si–H–Si → Si–Si + H on a nearby anion, in a cell of charge +1. In r²SCAN another route's end, with the products placed otherwise, lies 0.22 eV under this one's, so the barrier from there is that much higher.", "HSE06": 1.54, "HISS": 1.66, "r²SCAN": 1.44}, {"member": "HF", "note": "The step is Si–Si + HF → Si–F + H–Si.", "HSE06": 2.97, "HISS": 3.2, "r²SCAN": 2.95, "r²SCAN+rVV10": 2.93, "RPBE": 2.79}], "agreement": {"margin": 0.05, "all methods": {"on_each_member's_sign": {"agree": 2, "disagree": 0}, "on_each_pair's_order": {"agree": 1, "disagree": 0}}, "HISS against HSE06": {"on_each_member's_sign": {"agree": 2, "disagree": 0}, "on_each_pair's_order": {"agree": 1, "disagree": 0}, "mean_difference": 0.175, "mean_absolute_difference_as_percent_of_the_mean_size": 7.8, "mean_absolute_difference_in_changes_between_members_as_percent_of_their_mean_size": 7.7}, "r²SCAN against HSE06": {"on_each_member's_sign": {"agree": 2, "disagree": 0}, "on_each_pair's_order": {"agree": 1, "disagree": 0}, "mean_difference": -0.06, "mean_absolute_difference_as_percent_of_the_mean_size": 2.7, "mean_absolute_difference_in_changes_between_members_as_percent_of_their_mean_size": 5.6}}}, {"quantity": "the reaction energy, in eV", "methods_and_checks": [{"for": ["H that leaves"], "about": "Plane-wave PAW DFT, with waves that fade out about a cutoff of 510 eV and end at 561, the one k-point (¼, ¼, ¼) and 0.01 eV of Gaussian smearing. A learned potential proposed each route, and r²SCAN and HSE06 each relaxed its ends and its elastic band, unless a member's note says otherwise. The other hybrids are single points on HSE06's path, and the other functionals on r²SCAN's. Each member has its own lowest route, so the partner atoms can differ, as well as what the series changes. A route has a start and an end. Each is this route's own local minimum, with the reactants or the products side by side, and their lowest form can lie well under it. Against 10 measured activation energies of H₂'s reaction with dangling bonds and of the H's loss, with zero-point terms, HSE06 was 0.35 eV off on average (16% of their size). That missed our marks, but beat predicting no change between like cases. The others' mean misses were: HISS 0.36 eV (17%), r²SCAN 0.39 eV (18%). At the Si and Ge of a channel, its barriers counted from H₂ in the gas were on average 0.33 eV too low (21%), and its energies to free an H atom 0.48 eV too high (18%). Some of the measured barriers count from H₂ dissolved in the oxide, which could move that first error by 0.1 eV (6%) either way. Those are all in Si, SiGe, SiC or SiO₂, and no other material's, passivant's or step's energy was checked."}, {"for": ["HF"], "about": "Plane-wave PAW DFT, with waves that fade out about a cutoff of 510 eV and end at 561, the one k-point (¼, ¼, ¼) and 0.01 eV of Gaussian smearing. A learned potential proposed each route, and r²SCAN and HSE06 each relaxed its ends and its elastic band, unless a member's note says otherwise. The other hybrids are single points on HSE06's path, and the other functionals on r²SCAN's. Each member has its own lowest route, so the partner atoms can differ, as well as what the series changes. A route has a start and an end. Each is this route's own local minimum, with the reactants or the products side by side, and their lowest form can lie well under it. A site alone was relaxed once from the clean stack's structure, with no search for lower forms. Against 10 measured activation energies of H₂'s reaction with dangling bonds and of the H's loss, with zero-point terms, HSE06 was 0.35 eV off on average (16% of their size). That missed our marks, but beat predicting no change between like cases. The others' mean misses were: HISS 0.36 eV (17%), r²SCAN 0.39 eV (18%). At the Si and Ge of a channel, its barriers counted from H₂ in the gas were on average 0.33 eV too low (21%), and its energies to free an H atom 0.48 eV too high (18%). Some of the measured barriers count from H₂ dissolved in the oxide, which could move that first error by 0.1 eV (6%) either way. Those are all in Si, SiGe, SiC or SiO₂, and no other material's, passivant's or step's energy was checked."}], "members": [{"member": "H that leaves", "note": "The step is Si–H–Si → Si–Si + H on a nearby anion, in a cell of charge +1. In r²SCAN another route's end, with the products placed otherwise, lies 0.22 eV under this one's, so the barrier from there is that much higher.", "HSE06": 0.73, "HISS": 0.85, "r²SCAN": 0.85}, {"member": "HF", "note": "The step is Si–Si + HF → Si–F + H–Si.", "HSE06": -1.43, "HISS": -1.58, "r²SCAN": -1.5, "r²SCAN+rVV10": -1.46, "RPBE": -1.37}], "agreement": {"margin": 0.05, "all methods": {"on_each_member's_sign": {"agree": 2, "disagree": 0}, "on_each_pair's_order": {"agree": 1, "disagree": 0}}, "HISS against HSE06": {"on_each_member's_sign": {"agree": 2, "disagree": 0}, "on_each_pair's_order": {"agree": 1, "disagree": 0}, "mean_difference": -0.015, "mean_absolute_difference_as_percent_of_the_mean_size": 12.5, "mean_absolute_difference_in_changes_between_members_as_percent_of_their_mean_size": 12.5}, "r²SCAN against HSE06": {"on_each_member's_sign": {"agree": 2, "disagree": 0}, "on_each_pair's_order": {"agree": 1, "disagree": 0}, "mean_difference": 0.025, "mean_absolute_difference_as_percent_of_the_mean_size": 8.8, "mean_absolute_difference_in_changes_between_members_as_percent_of_their_mean_size": 8.8}}}]}